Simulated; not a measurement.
{"film": "Rh", "face": "Rh(211)", "precursor": "Rh(cod)Cp", "co_reactants": ["NH3"], "abbreviations": {"cod": "1,5-cyclooctadiene, C8H12", "CpH": "cyclopentadiene, C5H6", "Cp": "cyclopentadienyl, C5H5"}, "about": "A calculated cycle of thermal atomic layer deposition (ALD), in growth on one face of the film itself, so it says nothing of nucleation on another material. Its values are calculated, and use a measurement only where they say so. The precursor and the process may never have been tried, and volatility wasn't calculated. * marks an adsorbed species, (g) a gas and (s) a solid. Formulas show which atoms are joined, and no multiple bonds.", "caveat": "In rev-vdW-DF2's tests of this slab with Cl, CO and an adatom, a finer k-mesh than the energies' moved an energy of adsorption by up to 0.02 eV (1.3%), a wider cell (where the site was the same) by 0.006 eV (0.4%), and more held layers by 0.03 eV (1.7%), where the percentages are of those energies' mean size. The clean slab has no moment in rev-vdW-DF2, but r²SCAN+rVV10 has a magnetic state that is 2 meV an atom lower, which isn't used.", "series": ["Thermal ALD on Rh(211) with NH3, in which the metal's precursor changes", "Thermal ALD on Rh(211) from Rh(cod)Cp, in which the co-reactant changes", "Thermal ALD from Rh(cod)Cp and NH3, in which the film or its face changes"], "conditions": "Rh(cod)Cp at 10 Pa for 2 s, then NH3 at 100 Pa for 10 s, each followed by 5 s in vacuum.", "method": {"slab": "The slab was cut from the crystal at rev-vdW-DF2's lattice (a = 3.811 Å), and is 8.4 Å thick, with its lowest 50% of atoms held. It has (111) terraces three atoms wide, between (100) steps.", "dft": "Plane-wave PAW DFT in our DFT code. Each adsorbed fragment and each step was calculated alone on a slab about 11 to 14 Å wide. Learned potentials proposed poses and paths, and rev-vdW-DF2 gave the structures and the adsorbates' harmonic vibrations. r²SCAN+rVV10, optB88-vdW and RPBE are single points on those. optB88-vdW is close kin to rev-vdW-DF2, so their agreement shows little. RPBE has no dispersion, and can leave a molecule unbound on those structures, which acts as a false barrier to its landing, so its kinetics means little for bulky precursors.", "network": "The steps were listed by rule: the loss of each ligand, the scissions of small fragments, chosen transfers of H and of ligands, and the ways to volatile products. A step outside that list may be faster. A metal complex or silane that any of our cycles doses is taken only in the pose in which it lands, even where a step makes it on the face. Some have a form that is lower by 0.2 to about 2 eV, so such a step can be far too slow. A larger ligand breaks down only by the one or two routes that a rough search with the learned potential PET-MAD found easiest, and takes H in one order. That choice matters: for one Ru precursor, adding other cycles' carbon fragments cut the growth 7 to 600 times, and the precursor's own deposition thousands of times.", "rates": "Harmonic transition-state theory, on the adsorbates' own modes less a saddle's lowest, with those under 50 cm⁻¹ raised to that, and ideal gases with their full entropy. There's no tunnelling, and equivalent paths count once. Diffusion and a molecule's landing in its adsorbed state are assumed to have no barrier. An atom joins or leaves a solid, with no barrier, as a bare adatom. On a flat face a lone one usually lies well above the solid, so the last ligand may leave more easily at a real step or island. A metal atom can also do so with one of the face's O, as at a kink, and in a further run with one halogen. Either can give etching, which may or may not be real. Where DFT's layers of a compound film's own elements, or of Al or Zn, gather into islands, atoms also pass straight between those and the solids, which can speed etching as well as growth, though a step's values are a lone adatom's. Other atoms first have to leave theirs.", "simulation": "Our own mean-field rate equations, with 15 sites a nm² and nothing fitted to measurements, ran from the clean face for up to 100 cycles. Residues can go on building up for thousands, so even a growth that isn't marked as still changing may later fall, or stop. By-products never return, one with a metal, Si or B but no C or H leaves no faster than its vapour pressure in that functional allows (where it isn't also a reactant, and the calculated solids and 100 Pa of O2 can make it up; RPBE's is often many powers of ten above the others', and can give false etching), and the face keeps its structure. In a cycle, residues stay on top and block the face, and a solid that their chemical potentials favour is only noted. The precursor was also run by itself, on the steps that all its cycles on this face share, and once more with its metal's carbides, nitrides, oxides and phosphides free to grow and one atomic layer of the film within reach. Any carbon of its own can also become graphite, with no barrier, in a third such run, and in no other. In those three its own O, and its N except on a nitride, are crowded as its other fragments are. No other solid has a surface of its own, so the model can miss the growth of an oxide that ends a real window. The cycles ended sooner only where they repeated exactly, or were very slow to integrate. Any others are marked as still changing if their deposit varied by over 5% plus 0.005 atoms a nm² in the last 30, unless they swing. A swing's mean can depend on the time steps. Bare foreign adatoms that are under 1e-20 a site name no solid, unless the face also holds islands of them, or bare carbon chains.", "crowding": "A fragment's binding weakens as in DFT's layers of it, or of one with the same two or more atoms other than H, and steeply beyond the densest, which a small cell can make too sharp for a large ligand. Any other, and NH3, is raised by the layer's spreading pressure times its van der Waals footprint, and if it's volatile by at most its binding. Any attraction in DFT's layers is left out, unless single atoms gather into islands. A gas with a calculated vapour pressure counts as volatile above 1e-4 Pa, a sharp switch that can itself start or stop the growth. Only this cycle's own layers lend their curves, so another cycle on this face may crowd the same fragment differently. A molecule that may lie on top of the layer takes almost no room, so one that evaporates slowly can pile up past a layer. A metal complex's saddle is raised as its reactants are, and any other by the mean of its two sides. There are no hydrogen bonds between unlike species, so NH3 and H2O are hindered too much. In 5678 of our rev-vdW-DF2 calculations of a fragment or a saddle in a layer of another, made after this rule was chosen, the mean rise was 0.52 eV, and 0.80 eV by this rule, whose mean error was 0.50 eV (77% of the rises' mean size). 40% of those layers were of O, CO, Cl or F, and 75% on pure metals. A full layer can jam, since a step's products need their whole size in it, which can give a false lack of growth. Growth can be very sensitive to those sizes: making one residue 7% smaller cut one cycle's a hundredfold, and giving fragments that differ only in H their own sizes, in place of one, moved some onsets by over 200 K, in several functionals alike. The model also assumes that H crowds only H, that bare metal atoms crowd only each other, that a co-reactant's own O, N, halogen, Si, B, Al or Zn species crowd only each other (but for O beside a halide or oxide precursor), and that all the rest crowd each other. In DFT's layers those groups do crowd each other. The assumption stands in for a real layer's defects and for reactions on top of it, so the groups' amounts can add up to more than a real face holds. One further run has a single group. Where a layer was calculated in two cells, and its lone fragment binds more strongly in the wider one than in the narrower, that gain is left out, as is any smaller repulsion."}, "checks_against_measurements": ["This model missed our pass mark against published processes (70% of each outcome right, and temperatures within 50 K, better than guessing their median and 75% in order). So did an earlier version, whose cases guided its changes. It ran at its own doses, on flat faces, and is fitted to no case, but wasn't built blind to any. Growth counted, self-limited or not, at any temperature that the paper tried, unless one foreign solid stayed favoured. The figures are rev-vdW-DF2's. Its new cases are too few for a pass. Of 6 processes that grew the metal, it grew it in 3, but all of those are just old cases with one more dose. In 6 that grew an oxide or a nitride, it grew no metal, but nothing else either. For 7 precursors, its temperatures of decomposition were a mean 219 K from the published ones (42% of the absolute temperature; +162 K with its sign), or 120 K (23%; +40 K) if their carbon can become graphite, against 85 K for guessing their median. Many of the published ones are only upper bounds, and one is disputed. On the old cases, which are no test of the changes, it grew the metal in 19 of the 24 that did (RPBE in 4, and rev-vdW-DF2 in 2 if every adsorbate crowds every other), and wrongly in 3 of the 11 that didn't. It was off by 78 K (16%; +58 K) in 18 lowest reported temperatures of growth, against 47 K for guessing, and by 267 K (50%; +255 K) in 8 of decomposition, or 126 K (24%; +37 K) with graphite, against 86 K. Temperatures outside 50 to 650 °C count as those ends, and without graphite 9 of the 15 precursors didn't decompose below 650 °C. Most of the processes that grew the metal burn the ligands of Ru, Rh or Ir, and none confirms the model's growth from a chloride, or of a silicide or an aluminide.", "Against the tabulated enthalpies of 26 whole reactions of 12 precursors (halides, carbonyls and RuO₄), for each molecule of precursor, the mean absolute error was 1.57 eV (47% of the mean size) in rev-vdW-DF2, 1.59 (47%) in r²SCAN+rVV10, 1.94 (57%) in optB88-vdW and 1.76 (52%) in RPBE. Every one was too far uphill in every method, so the methods' spread doesn't show this error. VASP repeated three of them in all but RPBE, and was a further 0.05 to 0.36 eV uphill (2% to 13% of the error). In rev-vdW-DF2, 93 differences between them of over 0.3 eV (5.1 on average) were 15% off, and 95% had the right sign. So rev-vdW-DF2 missed our pass mark (0.5 eV and 15%). For 3 that burn two precursors' ligands, the mean absolute error was 5.53 eV (8.9% of the mean size) in rev-vdW-DF2, 4.46 (7.1%) in r²SCAN+rVV10, 5.67 (9.1%) in optB88-vdW and 4.88 (7.8%) in RPBE. So rev-vdW-DF2 missed our pass mark (the same).", "Against 15 barriers of small molecules on Ru, Rh, Ir and NiAl, derived from measurements (three are those of functionals that match molecular beams, one of them RPBE), the mean absolute error was 0.41 eV (46% of the mean size) in rev-vdW-DF2, 0.50 (55%) in r²SCAN+rVV10, 0.35 (39%) in optB88-vdW and 0.16 (18%) in RPBE. On average rev-vdW-DF2 put the 7 from the gas 0.56 eV (77%) too low, the 5 splittings on the surface 0.29 eV (31%) too low and the 3 recombinations 0.28 eV (22%) too high. In rev-vdW-DF2, 29 differences between them of over 0.2 eV (0.87 on average) were 58% off, and 86% had the right sign. So rev-vdW-DF2 missed our pass mark (0.2 eV and 25%, with differences under 50% off and 85% right in sign). RPBE met it. Trends between faces are barely tested. No measured case had a halogen, a precursor or a large ligand, or was on Mo or a silicide.", "Against 9 binding energies of H, O and small molecules on Ru, Rh and Ir, derived from measurements, the mean absolute error was 0.33 eV (29% of the mean size) in rev-vdW-DF2, 0.49 (43%) in r²SCAN+rVV10, 0.33 (29%) in optB88-vdW and 0.29 (25%) in RPBE. In rev-vdW-DF2, all of them were too strong. RPBE's error is mostly that of NH₃ and two alkanes, which it binds too weakly or not at all. In rev-vdW-DF2, 7 differences between them of over 0.2 eV (0.61 on average) were 25% off, and 100% had the right sign. So rev-vdW-DF2 missed our pass mark (0.2 eV and 25%, with differences under 50% off and 85% right in sign). Trends between faces are barely tested. No measured case had a halogen, a precursor or a large ligand, or was on Mo or a compound."], "this_network": {"fragments": 89, "steps": {"with a saddle": 117, "with no saddle on their lowest proposed path": 1, "with an estimated top": 1}, "layers": 14}, "how_steps_are_given": "Each functional's list is the reaction energy and the barrier (electronic, in eV), and log10 of the rate constant per second at 200, 300 and 400 °C. All are for the bare face, and count from reactants that lie apart, so crowding changes them. A rate is the constant times each reactant's coverage, and a landing's is for one site at its dose's pressure. The bonds and the prefactor are rev-vdW-DF2's, and the prefactor goes with the electronic barrier at 300 °C. The lists of fastest steps rank only scissions, chosen transfers and desorption, and not additions or most other reverse steps, which may be faster.", "cycle": {"simulation": "rev-vdW-DF2's at 400 °C", "outcome": "self-limited growth", "its last cycle's balance for each Rh atom, to two figures, without traces but with side reactions, which an endless supply of gas can make huge": "Rh(cod)Cp(g) + 190000 NH3(g) → Rh(s) + 0.16 C2H2(g) + 13 HCN(g) + 280000 H2(g) + 95000 N2(g)", "route": "One closed route along that cycle's net flows, for one unit of Rh. Others run beside it, so its net reaction needn't be the balance.", "net": {"reaction": "Rh(cod)Cp(g) + 13 NH3(g) → Rh(s) + 13 HCN(g) + 43/2 H2(g)", "electronic energy, and free energy at 200, 300 and 400 °C with each gas at 1 bar, in eV": {"rev-vdW-DF2": [27.81, 9.46, 6.68, 3.83], "r²SCAN+rVV10": [31.0, 12.65, 9.87, 7.03], "optB88-vdW": [26.33, 7.99, 5.2, 2.36], "RPBE": [25.77, 7.43, 4.64, 1.8]}, "agreement": "The functionals agree on the sign at 300 °C, where they differ by up to 5.23 eV, or 79% of its mean size.", "by_other_methods": {"about": "Enthalpy at 298 K, partly from measurement. The gases and the solid's free atoms are in each method, in Gaussians, with rev-vdW-DF2's vibrations. The atoms condense by their elements' measured enthalpies of sublimation (CRC Handbook, 2000), and a compound forms from its elements in rev-vdW-DF2. It has no spin–orbit coupling, whose lowering of a heavy atom would put deposition further downhill. No rate or simulation uses it. Against the tabulated enthalpies of 12 reductions of gaseous halides and oxides by H₂, the mean absolute error was 0.46 eV (20% of the mean size) in ωB97M-V, 0.55 (23%) in ωB97M(2) and 0.35 (15%) in CCSD(T). So ωB97M-V missed our pass mark (0.5 eV and 15%). On the 26 reactions by which the slabs' methods were checked, the mean absolute error was 0.72 eV (21% of the mean size) in ωB97M-V, 0.85 (25%) in ωB97M(2) and 0.32 (9.4%) in CCSD(T). On the 3 that burn ligands, the mean absolute error was 1.68 eV (2.7% of the mean size) in ωB97M-V, 1.68 (2.7%) in ωB97M(2) and 0.32 (2.1%) in CCSD(T) (on the 1 that gave a value). No scored case had Rh or Ir.", "enthalpy_at_25_°C_eV": {"CCSD(T)": 21.8, "ωB97M-V": 23.16, "ωB97M(2)": 22.73}}}, "doses": [{"dose": "Rh(cod)Cp", "sum": "Rh(cod)Cp(g) + C* → Rh(s) + 2 CCHCHC* + 2 CCHC* + 11/2 H2(g)", "steps": [{"step": "Rh(cod)Cp(g) → Rh(cod)(Cp)*", "rev-vdW-DF2": [-3.16, 0.0, 3.7, 3.6, 3.6], "r²SCAN+rVV10": [-3.76, 0.0, 3.7, 3.6, 3.6], "optB88-vdW": [-3.07, 0.0, 3.7, 3.6, 3.6], "RPBE": [0.18, 0.18, -3.4, -3.2, -3.0]}, {"step": "Rh(cod)(Cp)* → Rh(cod)* + (Cp)*", "rev-vdW-DF2": [-1.62, 0.24, 10.9, 11.3, 11.6], "r²SCAN+rVV10": [-1.64, 0.31, 10.1, 10.7, 11.1], "optB88-vdW": [-1.68, 0.18, 11.5, 11.8, 12.0], "RPBE": [-2.35, 0.09, 12.4, 12.6, 12.7], "bonds_at_the_saddle": "Rh–C 2.46 Å", "log10_prefactor": 13.4}, {"step": "Rh(cod)* → Rh(cyclo[CH2CH2CHCHCH2CHCHCH])* + H*", "rev-vdW-DF2": [-0.23, 0.53, 8.2, 8.9, 9.4], "r²SCAN+rVV10": [-0.33, 0.5, 8.4, 9.1, 9.6], "optB88-vdW": [-0.11, 0.66, 6.8, 7.8, 8.4], "RPBE": [-0.01, 0.69, 6.5, 7.5, 8.2], "bonds_at_the_saddle": "C–H 1.41 Å", "log10_prefactor": 13.6}, {"step": "Rh(cyclo[CH2CH2CHCHCH2CHCHCH])* → Rh* + cyclo[CH2CH2CHCHCH2CHCHCH]*", "note": "Its top is the highest of several saddles.", "rev-vdW-DF2": [0.02, 3.2, 5.0, 6.2], "r²SCAN+rVV10": [-0.01, 0.94, 2.9, 4.7, 6.0], "optB88-vdW": [-0.06, 0.77, 4.8, 6.3, 7.3], "RPBE": [0.14, 0.84, 4.1, 5.7, 6.8], "bonds_at_the_saddle": "Rh–C 2.87 Å", "log10_prefactor": 13.0}, {"step": "cyclo[CH2CH2CHCHCH2CHCHCH]* → cyclo[CCH2CH2CHCHCH2CHCH]* + H*", "rev-vdW-DF2": [-0.28, 0.34, 10.6, 11.0, 11.3], "r²SCAN+rVV10": [-0.32, 0.34, 10.6, 11.0, 11.3], "optB88-vdW": [-0.14, 0.5, 8.9, 9.6, 10.1], "RPBE": [-0.19, 0.47, 9.3, 9.9, 10.3], "bonds_at_the_saddle": "C–H 1.56 Å", "log10_prefactor": 14.0}, {"step": "cyclo[CCH2CH2CHCHCH2CHCH]* → cyclo[CCCH2CH2CHCHCH2CH]* + H*", "rev-vdW-DF2": [-0.18, 0.6, 8.4, 9.3, 9.9], "r²SCAN+rVV10": [-0.33, 0.52, 9.2, 10.0, 10.5], "optB88-vdW": [-0.11, 0.72, 7.1, 8.2, 9.0], "RPBE": [0.06, 0.88, 5.5, 6.9, 7.9], "bonds_at_the_saddle": "C–H 1.49 Å", "log10_prefactor": 14.6}, {"step": "cyclo[CCCH2CH2CHCHCH2CH]* → cyclo[CCCH2CH2CCHCH2CH]* + H*", "rev-vdW-DF2": [0.33, 0.77, 6.7, 7.9, 8.7], "r²SCAN+rVV10": [0.29, 0.78, 6.7, 7.8, 8.7], "optB88-vdW": [0.39, 0.84, 6.0, 7.3, 8.2], "RPBE": [0.49, 0.94, 4.9, 6.4, 7.5], "bonds_at_the_saddle": "C–H 1.72 Å", "log10_prefactor": 14.7}, {"step": "cyclo[CCCH2CH2CCHCH2CH]* → cyclo[CCCH2CH2CCCH2CH]* + H*", "rev-vdW-DF2": [-0.66, 0.28, 11.2, 11.5, 11.7], "r²SCAN+rVV10": [-0.75, 0.28, 11.2, 11.5, 11.7], "optB88-vdW": [-0.57, 0.39, 10.0, 10.5, 10.9], "RPBE": [-0.41, 0.56, 8.2, 9.1, 9.6], "bonds_at_the_saddle": "C–H 1.57 Å", "log10_prefactor": 14.0}, {"step": "cyclo[CCCH2CH2CCCH2CH]* → cyclo[CCCH2CHCCCHCH2]* + H*", "rev-vdW-DF2": [-0.08, 0.67, 7.1, 8.2, 8.9], "r²SCAN+rVV10": [-0.11, 0.69, 7.0, 8.0, 8.8], "optB88-vdW": [-0.02, 0.76, 6.1, 7.3, 8.2], "RPBE": [0.06, 0.82, 5.5, 6.8, 7.8], "bonds_at_the_saddle": "C–H 1.58 Å", "log10_prefactor": 14.1}, {"step": "cyclo[CCCH2CHCCCHCH2]* → CCHCH2CCCH2CHC*", "rev-vdW-DF2": [-0.37, 4.0, 5.6, 6.8], "r²SCAN+rVV10": [-0.47, 0.91, 4.1, 5.7, 6.9], "optB88-vdW": [-0.29, 0.95, 3.6, 5.4, 6.6], "RPBE": [-0.28, 3.9, 5.6, 6.8], "bonds_at_the_saddle": "C–C 1.94 Å", "log10_prefactor": 13.7}, {"step": "CCHCH2CCCH2CHC* → CCHCH2CCCHCHC* + H*", "rev-vdW-DF2": [-0.51, 0.56, 8.4, 9.3, 9.9], "r²SCAN+rVV10": [-0.62, 0.53, 8.8, 9.6, 10.1], "optB88-vdW": [-0.47, 0.63, 7.6, 8.6, 9.3], "RPBE": [-0.52, 0.56, 8.4, 9.3, 9.9], "bonds_at_the_saddle": "C–H 1.52 Å", "log10_prefactor": 14.2}, {"step": "CCHCH2CCCHCHC* → CCH2CHC* + CCHCHC*", "rev-vdW-DF2": [-0.07, 1.6, -3.7, -0.7, 1.4], "r²SCAN+rVV10": [-0.24, 1.55, -3.2, -0.3, 1.7], "optB88-vdW": [0.0, 1.69, -4.6, -1.5, 0.7], "RPBE": [-0.09, 1.65, -4.2, -1.1, 1.0], "bonds_at_the_saddle": "C–C 1.97 Å", "log10_prefactor": 13.4}, {"step": "(Cp)* → cyclo[CCHCHCHCH]* + H*", "rev-vdW-DF2": [0.12, 0.76, 6.8, 8.0, 8.8], "r²SCAN+rVV10": [-0.07, 0.64, 8.1, 9.1, 9.7], "optB88-vdW": [0.25, 0.91, 5.2, 6.7, 7.7], "RPBE": [0.53, 1.18, 2.4, 4.4, 5.7], "bonds_at_the_saddle": "C–H 1.58 Å", "log10_prefactor": 14.7}, {"step": "cyclo[CCHCHCHCH]* → cyclo[CCCHCHCH]* + H*", "rev-vdW-DF2": [0.24, 0.83, 5.5, 6.8, 7.7], "r²SCAN+rVV10": [0.27, 0.91, 4.6, 6.1, 7.1], "optB88-vdW": [0.27, 0.9, 4.8, 6.2, 7.3], "RPBE": [0.31, 0.83, 5.5, 6.8, 7.8], "bonds_at_the_saddle": "C–H 1.57 Å", "log10_prefactor": 14.1}, {"step": "cyclo[CCCHCHCH]* → CCHCHCHC*", "rev-vdW-DF2": [-1.0, 0.44, 9.0, 9.8, 10.3], "r²SCAN+rVV10": [-1.07, 0.44, 9.1, 9.8, 10.4], "optB88-vdW": [-1.0, 0.48, 8.6, 9.4, 10.0], "RPBE": [-1.07, 0.36, 9.9, 10.5, 10.9], "bonds_at_the_saddle": "C–C 1.85 Å", "log10_prefactor": 13.7}, {"step": "CCHCHCHC* → CHCHC* + CHC*", "rev-vdW-DF2": [-0.08, 1.17, 1.4, 3.5, 5.0], "r²SCAN+rVV10": [-0.24, 1.15, 1.6, 3.7, 5.1], "optB88-vdW": [-0.01, 1.24, 0.7, 2.9, 4.4], "RPBE": [-0.09, 1.22, 0.9, 3.0, 4.6], "bonds_at_the_saddle": "C–C 2.01 Å", "log10_prefactor": 13.8}, {"step": "CCH2CHC* → CCHCHC* + H*", "rev-vdW-DF2": [-0.33, 0.63, 8.0, 8.9, 9.6], "r²SCAN+rVV10": [-0.41, 0.62, 8.1, 9.0, 9.6], "optB88-vdW": [-0.25, 0.74, 6.9, 8.0, 8.7], "RPBE": [-0.19, 0.75, 6.7, 7.8, 8.6], "bonds_at_the_saddle": "C–H 1.41 Å", "log10_prefactor": 14.4}, {"step": "CHCHC* → CCHC* + H*", "rev-vdW-DF2": [0.36, 0.97, 4.5, 6.1, 7.2], "r²SCAN+rVV10": [0.32, 0.97, 4.5, 6.1, 7.2], "optB88-vdW": [0.46, 1.09, 3.3, 5.1, 6.4], "RPBE": [0.5, 1.13, 2.9, 4.8, 6.1], "bonds_at_the_saddle": "C–H 1.56 Å", "log10_prefactor": 14.7}, {"step": "CHC* + C* → CCHC*", "rev-vdW-DF2": [0.89, 1.95, -7.6, -3.9, -1.4], "r²SCAN+rVV10": [1.07, 2.07, -8.8, -5.0, -2.3], "optB88-vdW": [0.8, 2.01, -8.2, -4.4, -1.8], "RPBE": [0.83, 1.99, -8.0, -4.3, -1.7], "bonds_at_the_saddle": "C–C 1.80 Å", "log10_prefactor": 13.2}, {"step": "2 H* → H2*, with no saddle by assumption", "times": "11/2", "note": "Many starts of H2* fell apart as they relaxed on the learned potential PET-MAD, so the simulation lets it split and rejoin with no saddle, beside any path that has one. DFT didn't test that.", "reaction_energy_eV": {"rev-vdW-DF2": 0.54, "r²SCAN+rVV10": 0.6, "optB88-vdW": 0.52, "RPBE": 0.48}}, {"step": "H2* → H2(g)", "times": "11/2", "rev-vdW-DF2": [0.59, 0.59, 8.3, 9.3, 10.0], "r²SCAN+rVV10": [0.75, 0.75, 6.5, 7.8, 8.7], "optB88-vdW": [0.52, 0.52, 9.0, 9.8, 10.4], "RPBE": [0.38, 0.38, 10.5, 11.1, 11.5], "log10_prefactor": 14.4}, {"step": "Rh* → Rh(s)", "reaction_energy_eV": {"rev-vdW-DF2": -0.4, "r²SCAN+rVV10": -0.39, "optB88-vdW": -0.38, "RPBE": -0.34}}]}, {"dose": "NH3", "sum": "2 CCHCHC* + 2 CCHC* + 13 NH3(g) → 13 HCN(g) + 16 H2(g) + C*", "steps": [{"step": "CCHCHC* → CCHCC* + H*", "times": "2", "rev-vdW-DF2": [0.57, 1.16, 3.1, 5.0, 6.3], "r²SCAN+rVV10": [0.58, 1.22, 2.5, 4.5, 5.9], "optB88-vdW": [0.7, 1.3, 1.6, 3.7, 5.2], "RPBE": [0.71, 1.31, 1.5, 3.6, 5.2], "bonds_at_the_saddle": "C–H 1.64 Å", "log10_prefactor": 15.2}, {"step": "CCHCC* → CCHC* + C*", "times": "2", "rev-vdW-DF2": [-0.58, 0.91, 3.8, 5.4, 6.6], "r²SCAN+rVV10": [-0.74, 3.6, 5.3, 6.5], "optB88-vdW": [-0.57, 0.94, 3.4, 5.2, 6.4], "RPBE": [-0.64, 0.88, 4.0, 5.7, 6.8], "bonds_at_the_saddle": "C–C 1.96 Å", "log10_prefactor": 13.4}, {"step": "CCHC* → CHC* + C*", "times": "4", "rev-vdW-DF2": [-0.89, 1.06, 2.3, 4.2, 5.6], "r²SCAN+rVV10": [-1.07, 1.0, 3.0, 4.8, 6.0], "optB88-vdW": [-0.8, 1.21, 0.8, 2.9, 4.5], "RPBE": [-0.83, 1.16, 1.3, 3.4, 4.9], "bonds_at_the_saddle": "C–C 1.80 Å", "log10_prefactor": 13.6}, {"step": "NH3(g) → NH3*", "times": "13", "rev-vdW-DF2": [-1.21, 0.0, 5.3, 5.2, 5.2], "r²SCAN+rVV10": [-1.32, 0.0, 5.3, 5.2, 5.2], "optB88-vdW": [-1.2, 0.0, 5.3, 5.2, 5.2], "RPBE": [-0.71, 0.0, 5.3, 5.2, 5.2]}, {"step": "CHC* → CH* + C*", "times": "4", "rev-vdW-DF2": [-0.02, 1.45, -1.7, 0.9, 2.8], "r²SCAN+rVV10": [-0.16, 1.52, -2.4, 0.3, 2.3], "optB88-vdW": [0.11, 1.52, -2.4, 0.3, 2.3], "RPBE": [0.09, 1.49, -2.1, 0.6, 2.5], "bonds_at_the_saddle": "C–C 1.91 Å", "log10_prefactor": 13.7}, {"step": "NH3* → NH2* + H*", "times": "13", "rev-vdW-DF2": [-0.35, 0.86, 4.2, 5.6, 6.5], "r²SCAN+rVV10": [-0.43, 0.86, 4.3, 5.6, 6.5], "optB88-vdW": [-0.32, 0.91, 3.7, 5.1, 6.1], "RPBE": [-0.24, 0.97, 3.1, 4.6, 5.7], "bonds_at_the_saddle": "N–H 1.43 Å", "log10_prefactor": 13.1}, {"step": "NH2* → NH* + H*", "times": "13", "rev-vdW-DF2": [0.19, 1.26, 2.0, 4.0, 5.4], "r²SCAN+rVV10": [0.14, 1.29, 1.7, 3.7, 5.2], "optB88-vdW": [0.25, 1.35, 1.1, 3.2, 4.7], "RPBE": [0.34, 1.44, 0.1, 2.4, 4.0], "bonds_at_the_saddle": "N–H 1.55 Å", "log10_prefactor": 15.1}, {"step": "CH* → C* + H*", "times": "4", "rev-vdW-DF2": [-0.16, 0.72, 6.8, 7.9, 8.7], "r²SCAN+rVV10": [-0.24, 0.72, 6.8, 7.9, 8.7], "optB88-vdW": [-0.09, 0.81, 5.8, 7.1, 8.0], "RPBE": [-0.11, 0.77, 6.2, 7.5, 8.3], "bonds_at_the_saddle": "C–H 1.37 Å", "log10_prefactor": 14.2}, {"step": "NH* → H* + N*", "times": "13", "rev-vdW-DF2": [-0.13, 1.06, 3.4, 5.1, 6.4], "r²SCAN+rVV10": [-0.22, 1.08, 3.2, 5.0, 6.2], "optB88-vdW": [-0.1, 1.11, 2.9, 4.7, 6.0], "RPBE": [-0.1, 1.09, 3.1, 4.9, 6.2], "bonds_at_the_saddle": "N–H 1.46 Å", "log10_prefactor": 14.5}, {"step": "C* + N* → CN*", "times": "13", "rev-vdW-DF2": [0.06, 1.67, -4.6, -1.5, 0.7], "r²SCAN+rVV10": [0.15, 1.82, -6.3, -2.9, -0.5], "optB88-vdW": [-0.04, 1.57, -3.6, -0.7, 1.4], "RPBE": [0.02, 1.58, -3.7, -0.8, 1.3], "bonds_at_the_saddle": "C–N 2.11 Å", "log10_prefactor": 13.1}, {"step": "CN* + H* → HCN*", "times": "13", "rev-vdW-DF2": [0.35, 0.72, 5.3, 6.7, 7.6], "r²SCAN+rVV10": [0.43, 0.78, 4.8, 6.2, 7.3], "optB88-vdW": [0.33, 0.75, 5.1, 6.5, 7.5], "RPBE": [0.38, 0.72, 5.3, 6.7, 7.6], "bonds_at_the_saddle": "C–H 1.49 Å", "log10_prefactor": 13.1}, {"step": "HCN* → HCN(g)", "times": "13", "rev-vdW-DF2": [2.24, 2.24, -6.2, -2.2, 0.7], "r²SCAN+rVV10": [2.55, 2.55, -9.5, -4.9, -1.6], "optB88-vdW": [2.06, 2.06, -4.3, -0.6, 2.0], "RPBE": [1.31, 1.31, 3.6, 6.0, 7.6], "log10_prefactor": 17.5}, {"step": "2 H* → H2*", "times": "16", "rev-vdW-DF2": [0.54, 0.55, 7.6, 8.7, 9.6], "r²SCAN+rVV10": [0.6, 0.6, 6.9, 8.2, 9.1], "optB88-vdW": [0.52, 0.55, 7.7, 8.9, 9.6], "RPBE": [0.48, 0.5, 8.2, 9.3, 10.0], "bonds_at_the_saddle": "H–H 1.06 Å", "log10_prefactor": 13.5}, {"step": "H2* → H2(g)", "times": "16", "values": "as above"}]}]}, "competing_reactions": {"fastest_steps_of_each_reactant_and_ligand": {"Rh(cod)(Cp)*": [{"step": "Rh(cod)(Cp)* → Rh(cod)* + (Cp)*", "values": "as above"}, {"step": "Rh(cod)(Cp)* → Rh(cyclo[CCH2CH2CHCHCH2CH2CH])(Cp)* + H*", "rev-vdW-DF2": [-1.56, 0.34, 10.4, 10.9, 11.2], "r²SCAN+rVV10": [-1.69, 0.33, 10.5, 11.0, 11.3], "optB88-vdW": [-1.51, 0.42, 9.5, 10.2, 10.6], "RPBE": [-1.81, 0.36, 10.1, 10.7, 11.0], "bonds_at_the_saddle": "C–H 1.56 Å", "log10_prefactor": 13.9}, {"step": "Rh(cod)(Cp)* → Rh(cyclo[CCHCHCHCH])(cod)* + H*", "rev-vdW-DF2": [-1.13, 0.47, 9.7, 10.4, 10.8], "r²SCAN+rVV10": [-1.21, 0.38, 10.7, 11.1, 11.5], "optB88-vdW": [-1.06, 0.62, 8.1, 9.1, 9.7], "RPBE": [-1.47, 0.48, 9.6, 10.3, 10.8], "bonds_at_the_saddle": "C–H 1.57 Å", "log10_prefactor": 14.5}, {"step": "Rh(cod)(Cp)* → Rh(cod)Cp(g)", "rev-vdW-DF2": [3.16, 3.16, -15.5, -9.5, -5.3], "r²SCAN+rVV10": [3.76, 3.76, -21.9, -14.8, -9.8], "optB88-vdW": [3.07, 3.07, -14.5, -8.6, -4.6], "RPBE": [-0.18, 0.0, 13.0, 13.1, 13.1], "log10_prefactor": 18.3}], "NH3*": [{"step": "NH3* + NH* → 2 NH2*", "rev-vdW-DF2": [-0.54, 0.74, 5.1, 6.3, 7.0], "r²SCAN+rVV10": [-0.57, 0.77, 4.8, 6.0, 6.8], "optB88-vdW": [-0.56, 0.71, 5.4, 6.5, 7.2], "RPBE": [-0.59, 0.77, 4.7, 5.9, 6.8], "bonds_at_the_saddle": "N–H 1.25 Å, H–N 1.36 Å", "log10_prefactor": 12.7}, {"step": "NH3* → NH2* + H*", "values": "as above"}, {"step": "NH3* → NH3(g)", "rev-vdW-DF2": [1.21, 1.21, 2.9, 4.9, 6.3], "r²SCAN+rVV10": [1.32, 1.32, 1.7, 3.9, 5.5], "optB88-vdW": [1.2, 1.2, 3.0, 5.0, 6.4], "RPBE": [0.71, 0.71, 8.3, 9.3, 10.1], "log10_prefactor": 15.6}], "cod*": [{"step": "cod* → cyclo[CH2CH2CHCHCH2CHCHCH]* + H*", "rev-vdW-DF2": [-0.4, 0.34, 10.2, 10.6, 10.9], "r²SCAN+rVV10": [-0.5, 0.29, 10.7, 11.0, 11.2], "optB88-vdW": [-0.35, 0.43, 9.2, 9.8, 10.2], "RPBE": [-0.14, 0.59, 7.5, 8.4, 9.0], "bonds_at_the_saddle": "C–H 1.37 Å", "log10_prefactor": 13.6}, {"step": "cod* → cyclo[CCH2CH2CHCHCH2CH2CH]* + H*", "rev-vdW-DF2": [-0.22, 0.4, 9.7, 10.2, 10.6], "r²SCAN+rVV10": [-0.31, 0.39, 9.8, 10.3, 10.6], "optB88-vdW": [-0.05, 0.56, 8.0, 8.8, 9.4], "RPBE": [0.02, 0.67, 6.9, 7.8, 8.5], "bonds_at_the_saddle": "C–H 1.57 Å", "log10_prefactor": 13.8}, {"step": "cod* → cod(g)", "rev-vdW-DF2": [2.73, 2.73, -10.5, -5.5, -2.0], "r²SCAN+rVV10": [3.17, 3.17, -15.2, -9.4, -5.3], "optB88-vdW": [2.69, 2.69, -10.1, -5.2, -1.7], "RPBE": [0.95, 0.95, 8.3, 10.1, 11.2], "log10_prefactor": 18.5}], "(Cp)*": [{"step": "(Cp)* → cyclo[CCHCHCHCH]* + H*", "values": "as above"}]}, "the_precursor_alone": {"about": "One dose and purge of the precursor on the clean face at 400 °C, in rev-vdW-DF2's simulation.", "gases_given_off_less_taken_up_per_nm2": {"H2(g)": 8.6, "Rh(cod)Cp(g)": -1.4, "C2H2(g)": 0.22}, "left_on_each_nm2": {"CCHCC*": 2.0, "CCHC*": 1.5, "CCHCHC*": 0.96, "C2*": 0.26, "CHCCCHCHC*": 0.079}, "one_of_its_routes": "Rh(cod)Cp(g) → Rh(s) + 2 CCHCHC* + 5/3 CCHC* + 17/3 H2(g)", "steps": [{"step": "Rh(cod)Cp(g) → Rh(cod)(Cp)*", "values": "as above"}, {"step": "Rh(cod)(Cp)* → Rh(cod)* + (Cp)*", "values": "as above"}, {"step": "Rh(cod)* → Rh(cyclo[CH2CH2CHCHCH2CHCHCH])* + H*", "values": "as above"}, {"step": "Rh(cyclo[CH2CH2CHCHCH2CHCHCH])* → Rh* + cyclo[CH2CH2CHCHCH2CHCHCH]*", "values": "as above"}, {"step": "cyclo[CH2CH2CHCHCH2CHCHCH]* → cyclo[CCH2CH2CHCHCH2CHCH]* + H*", "values": "as above"}, {"step": "cyclo[CCH2CH2CHCHCH2CHCH]* → cyclo[CCCH2CH2CHCHCH2CH]* + H*", "values": "as above"}, {"step": "cyclo[CCCH2CH2CHCHCH2CH]* → cyclo[CCCH2CH2CCHCH2CH]* + H*", "values": "as above"}, {"step": "cyclo[CCCH2CH2CCHCH2CH]* → cyclo[CCCH2CH2CCCH2CH]* + H*", "values": "as above"}, {"step": "cyclo[CCCH2CH2CCCH2CH]* → cyclo[CCCH2CHCCCHCH2]* + H*", "values": "as above"}, {"step": "cyclo[CCCH2CHCCCHCH2]* → CCHCH2CCCH2CHC*", "values": "as above"}, {"step": "CCHCH2CCCH2CHC* → CCHCH2CCCHCHC* + H*", "values": "as above"}, {"step": "CCHCH2CCCHCHC* → CCH2CHC* + CCHCHC*", "values": "as above"}, {"step": "(Cp)* → cyclo[CCHCHCHCH]* + H*", "values": "as above"}, {"step": "cyclo[CCHCHCHCH]* → cyclo[CCCHCHCH]* + H*", "values": "as above"}, {"step": "cyclo[CCCHCHCH]* → CCHCHCHC*", "values": "as above"}, {"step": "CCHCHCHC* → CHCHC* + CHC*", "values": "as above"}, {"step": "CCH2CHC* → CCHCHC* + H*", "values": "as above"}, {"step": "CHCHC* → CCHC* + H*", "values": "as above"}, {"step": "CHC* → C2* + H*", "times": "1/3", "rev-vdW-DF2": [0.39, 1.05, 3.4, 5.1, 6.4], "r²SCAN+rVV10": [0.32, 1.05, 3.4, 5.2, 6.4], "optB88-vdW": [0.44, 1.11, 2.7, 4.6, 5.9], "RPBE": [0.48, 1.13, 2.5, 4.5, 5.8], "bonds_at_the_saddle": "C–H 1.56 Å", "log10_prefactor": 14.4}, {"step": "C2* → 2 C*", "times": "1/3", "rev-vdW-DF2": [-0.57, 1.45, -1.9, 0.8, 2.6], "r²SCAN+rVV10": [-0.72, 1.53, -2.7, 0.1, 2.0], "optB88-vdW": [-0.42, 1.48, -2.2, 0.5, 2.3], "RPBE": [-0.5, 1.4, -1.4, 1.2, 2.9], "bonds_at_the_saddle": "C–C 1.93 Å", "log10_prefactor": 13.5}, {"step": "CHC* + C* → CCHC*", "times": "2/3", "values": "as above"}, {"step": "2 H* → H2*, with no saddle by assumption", "times": "17/3", "values": "as above"}, {"step": "H2* → H2(g)", "times": "17/3", "values": "as above"}, {"step": "Rh* → Rh(s)", "values": "as above"}]}, "by_thermodynamics": {"about": "Each reactant's most favourable overall reaction by itself or with the film, whatever its rate, among the calculated solids and this network's gases, by rev-vdW-DF2's free energy at 300 °C.", "Rh(cod)Cp": {"reaction": "Rh(cod)Cp(g) → Rh(s) + 35/4 C(s) + 17/4 CH4(g)", "electronic energy, and free energy at 200, 300 and 400 °C with each gas at 1 bar, in eV": {"rev-vdW-DF2": [-5.31, -7.59, -8.02, -8.43], "r²SCAN+rVV10": [-5.47, -7.75, -8.17, -8.58], "optB88-vdW": [-5.5, -7.78, -8.2, -8.61], "RPBE": [-4.63, -6.91, -7.34, -7.74]}, "agreement": "The functionals agree on the sign at 300 °C, where they differ by up to 0.86 eV, or 11% of its mean size."}, "NH3": {"reaction": "NH3(g) → 3/2 H2(g) + 1/2 N2(g)", "electronic energy, and free energy at 200, 300 and 400 °C with each gas at 1 bar, in eV": {"rev-vdW-DF2": [0.84, -0.01, -0.12, -0.24], "r²SCAN+rVV10": [0.99, 0.14, 0.03, -0.09], "optB88-vdW": [0.77, -0.08, -0.19, -0.31], "RPBE": [0.8, -0.05, -0.16, -0.28]}, "agreement": "The functionals disagree on the sign at 300 °C, where they differ by up to 0.22 eV, or 176% of its mean size."}}, "decomposition_in_the_gas": {"method": "Single points in Gaussian bases in our DFT code, on PBE0-D3(BJ) structures, for the single steps that a search with the learned potential OrbMol-v2 found likeliest. Saddles have transition-state theory's rates, and bonds that break without one a ceiling, from rejoining at every collision. The rates are for 10 Pa of the vapour in 100 Pa of N2, and are forward ones alone, so less is lost where the products rejoin. Surfaces, chains and routes of several steps aren't counted, and can be far faster. Against 5 measured rates of silanes' and aluminium alkyls' eliminations at high pressure, the rates were off by a mean factor of 18.1 in ωB97M-V, 19.8 in PBE0-D3(BJ) and 86.0 in r²SCAN-D4. As free-energy barriers, in ωB97M-V, 8 differences between them of over 0.2 eV (0.68 on average) were 29% off, and 100% had the right sign. So ωB97M-V missed our pass mark (tenfold, with differences under 50% off and 85% right in sign). No transition metal's rate was checked, nor the slowing at low pressure. These rates aren't in the simulation.", "Rh(cod)Cp": {"fastest_at_400_°C": "Rh(cod)Cp → RhCp + cod", "doubts": ["A cyclic diene can pass its hydrogens to the metal and on to another ligand, or lose them as H2, in several steps, which the total lacks.", "Some of these results are doubtful; see the notes after them."], "log10 of a ceiling on the calculated channels' forward rate per second at 200, 300 and 400 °C": {"ωB97M-V": [-16.3, -9.9, -5.5], "PBE0-D3(BJ)": [-18.6, -11.9, -7.1], "r²SCAN-D4": [-21.1, -14.0, -8.9], "ωB97M(2)": [-23.5, -15.9, -10.6], "CCSD(T)": [-22.4, -15.0, -9.7]}, "notes_on_the_results": {"doubts": ["The fastest channel, Rh(cod)Cp → RhCp + cod, needs a change of spin, so its real rate may be lower by many powers of ten.", "ωB97M-V's energy of Rh(cod)Cp → RhCp + cod is 55 kJ/mol below CCSD(T)'s 396 (both electronic), so the main value is unsure."]}}, "NH3": {"fastest_at_400_°C": "NH3 → NH2 + H", "log10 of a ceiling on the calculated channels' forward rate per second at 200, 300 and 400 °C": {"ωB97M-V": [-38.2, -29.6, -23.6], "PBE0-D3(BJ)": [-36.8, -28.6, -22.7], "r²SCAN-D4": [-36.3, -28.1, -22.3], "ωB97M(2)": [-38.4, -29.8, -23.8], "CCSD(T)": [-37.9, -29.4, -23.5]}}}}, "simulated_growth": {"about": "Simulated every 25 °C. Growth is the metal's atoms a nm² in the last cycle, and counts from 0.15. It's unlimited, as in chemical vapour deposition, if it's over 30 or if a dose of the precursor by itself still deposits over a quarter as much after 200 to 1,900 s of it, on the shared steps, which lack any traps or routes that this cycle's add. That deposit may then still be changing, by tenfold or more. What one reactant deposits otherwise is named at about that share, and etching is a net loss of the metal. Such rates assume an endless supply of gas. Self-limited growth needn't be saturated, since the cycle may clear the residues that stop a reactant by itself. A window is where growth is self-limited, the metal's share of the deposit is within 9 at.% of the film's, the precursor doesn't go on depositing with its residues, and no foreign solid is named. One is named only if it's favoured at the end of every dose (in unlimited growth, of the precursor's), among the elements and the incomplete set of compounds, nearly all binary, that were calculated. The face also has to hold over one atom a nm² of each of its foreign elements, even if only in whole ligands, so a solid may be favoured within a window too. Of several, the one that gains most for each of its atoms is named, though another may be more stable. Where the cycles swing, and no solid passes that test in all of them, one that passes it in over half of them is named. All four functionals put every checked deposition from a halide, a carbonyl or RuO4 too far uphill, by about half of its enthalpy's mean size, so a lack of growth, or etching, may be false even where they agree.", "doubt": "In the model all sites are alike, and each fragment and top has the best place that was found, so on this face every site can act as the step's edge, and the terraces have no paths of their own. As the precursor lands, a ligand already lets go of much of its hold on the metal, so its binding includes that, and its first barriers aren't those of the whole molecule. Whether a search finds such a form is partly chance, and can make similar precursors' binding differ by over 2 eV. The precursor's carbon has no sink in the model's main runs, so any that stays shuts the face, and limits the growth by assumption. A lack of deposition by the precursor alone, or a window's upper end, is therefore no sign that it's stable. In the other limit, if its carbon can also become graphite with no barrier, which may be too easy, the precursor alone first goes on depositing at 300 °C in rev-vdW-DF2. Only bare C atoms and chains become graphite, so any other fragments can jam the face, and delay that by over 100 K. At 325 to 350 °C in rev-vdW-DF2; 350 to 400 °C in r²SCAN+rVV10; 325 to 375 °C in optB88-vdW the cycles don't settle, but swing, and their mean is given. Such swings need the model's uniform layer, and may not be real. Whether rev-vdW-DF2 has a window rests on which adsorbates are assumed to crowd each other.", "rev-vdW-DF2": {"outcomes": {"50 to 325 °C": "no growth of Rh, with solid C favoured", "350 °C": "self-limited growth, with solid C favoured", "375 to 650 °C": "self-limited growth"}, "°C": [100, 150, 200, 250, 300, 350, 400], "Rh in a cycle": [0, 0, 0, 0, 0.05, 1.2], "Rh from the precursor alone, with no sink for its carbon": [0, 0, 0, 0, 0, 0, 0], "Rh from the precursor alone, if its residues can form solids, and its carbon graphite, with no barrier": [0, 0, 0, 0, 1.9, 2.0, 3.9], "where_the_layer_swings_from_cycle_to_cycle_so_that_the_last_ones'_mean_is_given": "325 to 350 °C", "C left in broken ligands by its first dose": [21, 21, 21, 21, 20, 18, 17], "at_325_°C_where_the_cycles_give_no_growth": {"left_on_each_nm2": {"CCHCHC*": 1.8, "CCHC*": 1.6, "CCHCC*": 0.54}}}, "r²SCAN+rVV10": {"°C": [100, 150, 200, 250, 300, 350, 400], "Rh in a cycle": [0, 0, 0, 0, 0, 0.062, 0.63], "Rh from the precursor alone, with no sink for its carbon": [0, 0, 0, 0, 0, 0, 0], "Rh from the precursor alone, if its residues can form solids, and its carbon graphite, with no barrier": [0, 0, 0, 0, 0, 0.9, 2.2], "where_the_layer_swings_from_cycle_to_cycle_so_that_the_last_ones'_mean_is_given": "350 to 400 °C", "C left in broken ligands by its first dose": [21, 21, 21, 21, 20, 19, 18]}, "optB88-vdW": {"outcomes": {"50 to 325 °C": "no growth of Rh, with solid C favoured", "350 °C": "self-limited growth, with solid C favoured", "375 to 650 °C": "self-limited growth"}, "°C": [100, 150, 200, 250, 300, 350, 400], "Rh in a cycle": [0, 0, 0, 0, 0.012], "Rh from the precursor alone, with no sink for its carbon": [0, 0, 0, 0, 0, 0, 0], "Rh from the precursor alone, if its residues can form solids, and its carbon graphite, with no barrier": [0, 0, 0, 0, 0], "where_the_layer_swings_from_cycle_to_cycle_so_that_the_last_ones'_mean_is_given": "325 to 375 °C", "C left in broken ligands by its first dose": [21, 21, 21, 21, 20, 19, 18], "at_325_°C_where_the_cycles_give_no_growth": {"left_on_each_nm2": {"CCHC*": 2.2, "CCHCHC*": 1.2, "N*": 0.85, "CHCCCHCHC*": 0.8}}}, "RPBE": {"outcomes": {"50 to 650 °C": "no growth of Rh"}, "°C": [100, 150, 200, 250, 300, 350, 400], "Rh in a cycle": [0, 0, 0, 0, 0, 0.0057, 0.0089], "Rh from the precursor alone, with no sink for its carbon": [0, 0, 0, 0, 0, 0, 0], "Rh from the precursor alone, if its residues can form solids, and its carbon graphite, with no barrier": [0, 0, 0, 0, 0, 0, 0], "C left in broken ligands by its first dose": [0.021, 0.032, 0.044, 0.062, 0.084, 0.11], "at_400_°C_where_the_cycles_give_no_growth": {"left_on_each_nm2": {"N*": 0.23, "Rh*": 0.079}, "most_limiting_step": "Rh(cod)(Cp)* → Rh(cod)* + (Cp)*, in the dose and purge of Rh(cod)Cp. Its barrier on the bare face is 0.09 eV. Made ten times faster both ways, it raises the growth a few cycles later from 0.0089 to 0.021, the most of 40 tried that pile up no residue. Over the last 20 of 200 more cycles the mean growth is 0.021 with that haste, and 0.0089 without."}}, "rev-vdW-DF2, if every adsorbate crowds every other": {"50 to 575 °C": "no growth of Rh, with solid C favoured", "600 to 625 °C": "self-limited growth, with solid C favoured", "650 °C": "self-limited growth"}}, "one_simulated_cycle": {"about": "Cycle 3 of rev-vdW-DF2's simulation at 400 °C, on each nm². Only the largest amounts are given.", "doses": [{"dose": "Rh(cod)Cp", "gases_given_off_less_taken_up": {"H2(g)": 6.7, "Rh(cod)Cp(g)": -1.2, "C2H2(g)": 0.19, "HCN(g)": 0.11, "N2(g)": 0.069}, "left_after_its_purge": {"CCHCC*": 2.0, "CCHCHC*": 1.4, "CCHC*": 1.1, "C2*": 0.1, "N*": 0.063, "CHCCCHCHC*": 0.061}}, {"dose": "NH3", "gases_given_off_less_taken_up": {"H2(g)": 330000, "NH3(g)": -220000, "N2(g)": 110000, "HCN(g)": 15}, "left_after_its_purge": {"C*": 2.6, "N*": 0.2, "CN*": 0.11, "C2*": 0.064}}]}, "simulated_window_up_to_400_°C": {"rev-vdW-DF2": "375 to 400 °C", "r²SCAN+rVV10": "400 °C", "optB88-vdW": "375 to 400 °C", "RPBE": "none", "agreement": "The functionals disagree on whether there is one.", "rev-vdW-DF2, if every adsorbate crowds every other": "none", "what the precursor's own deposition leaves of each window if its carbon can also become graphite with no barrier": {"rev-vdW-DF2": "none", "r²SCAN+rVV10": "none", "optB88-vdW": "none"}, "caveat": "Within rev-vdW-DF2's window, a long dose of the precursor by itself favours solid C. It might go on decomposing on that solid, which the model can't show, so a real window may end far lower.", "solids_within_a_cycle": "At 400 °C rev-vdW-DF2 favours solid C after Rh(cod)Cp, by 1.06 eV an atom. The model keeps such atoms on top, for another dose to remove, so a real film may be less pure, or that solid.", "self-limited growth, without the window's other conditions": {"rev-vdW-DF2": "350 to 400 °C", "r²SCAN+rVV10": "400 °C", "optB88-vdW": "350 to 400 °C", "RPBE": "none"}}}